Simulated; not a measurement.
{"formula": "Mg3Zr4", "space_group": "P6_3/m", "property": "orbital make-up of the electronic states", "method": {"name": "r²SCAN, with Löwdin's projections of the states", "program": "our DFT code", "known_error": "In our tests on 61 crystals, our DFT code and VASP agreed within 0.05 eV on a centre and 1 point on a share nine times in ten, but another choice of orbitals often changes a share by 10 to 60% of itself, and typically moves a centre by 0.1 eV, or by 0.3 for an early metal's d and 0.7 for a metal's p."}, "notes": ["Our DFT code projects the states on free atoms' orbitals, made orthogonal by Löwdin's method, and our own script averages over energy, so counts and shares are approximate.", "A shell's centre is the mean energy of the middle 80% of its filled states, over all its element's atoms, and its marks are the means around their 10% and 90% points. Its count includes its share of the bonds, so a formally empty shell has one too.", "Energies are from the Fermi level, and states are counted down to −17 eV. A shell may have gaps between its marks, so its centre is a mean and needn't be a level. Weight in a distant band can pull a mark far out, and the centre too.", "Densities of states are of both spins, and are converged to about 5%, except beside narrow peaks and in dips. Those at the Fermi level are averaged over about 0.1 eV, so beside a steep edge they take in its tail.", "The rest of the states lies in shells that aren't named, such as most elements' outer s, or in no orbital, as between the atoms. Most metals' empty p shells aren't projected on, so their neighbours' counts and shares take in part of that weight."], "caution": "The crystal's structure or ground state is in some doubt; see the notes after the results.", "structure": {"cell": {"a": 8.562, "c": 5.006}, "sites": [["Mg", "6h", 0.0476, 0.2369, 0.25], ["Zr", "2c", "1/3", "2/3", 0.25], ["Zr", "6h", 0.4743, 0.3748, 0.25]], "relaxed_in": "r²SCAN", "starting_structure": "a calculated one from the Open Quantum Materials Database"}, "values": {"filled_shells": {"Zr 4d": {"electrons_per_atom": 3.3, "centre_eV": -1.26, "lower_mark_eV": -2.6, "upper_mark_eV": -0.2}}, "states_at_the_fermi_level_per_eV_per_atom": 0.79, "mean_states_per_eV_per_atom_in_ranges_from_the_fermi_level": {"−1.5 to 0 eV": 0.98, "−0.3 to 0 eV": 1.03, "0 to 0.3 eV": 0.56, "0 to 1.5 eV": 0.86}, "shares_at_the_fermi_level_percent": {"Zr 4d": 75, "the rest": 25}, "states_at_the_fermi_level_per_eV_per_atom_of_its_element": {"Zr 4d": 1.04}}, "ground_state": {"method": "r²SCAN", "program": "our DFT code", "energy_above_hull_meV_per_atom": 54, "magnetic_order": "none"}, "notes_on_the_results": {"notes": ["Within 1.5 eV of the Fermi level the density of states, per eV and atom and averaged over about 0.1 eV, is highest (1.23) at +0.80 eV. Within 1.5 eV of the Fermi level it is lowest (0.46) at +0.20 eV.", "The remaining notes are on the crystal's structure and ground state.", "Another structure of this formula, one from Alexandria in space group I4/mmm, lies 49 meV per atom below the crystal."]}, "run_times": {"this_property": ["Our DFT code, r²SCAN single point with density of states (14 atoms, 175 k-points, 1,053-point k-mesh for the density of states): 15 s on 16 vCPUs (AMD EPYC)."]}}